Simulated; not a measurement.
{"formula": "CuGaSeS", "space_group": "I2_12_12_1", "property": "Seebeck coefficient against doping and temperature", "of": {"carriers": "holes"}, "method": {"name": "Boltzmann equation at a constant relaxation time, on r²SCAN's bands with spin–orbit coupling", "program": "The DFT code and BoltzTraP2 26.3.1", "known_error": "In our tests on 18 doped crystals with gaps under 1 eV in r²SCAN, it missed 76 measured coefficients by 24 μV/K in the median, and nine in ten by under 100."}, "notes": ["BoltzTraP2 interpolated the bands from 262 k-points that symmetry leaves distinct, and misses further points near the edges by about 1 meV.", "Each mass is that of one parabolic band with as many holes and the same conductivity or Seebeck coefficient. Those are of the holes alone, and count the undoped crystal's own among them.", "The values without an axis are for grains of all orientations side by side.", "While one sign of carrier conducts, the coefficient depends on how the relaxation time changes with energy, and not on its length. The second set of values has scattering in proportion to the density of states, which in doped crystals missed measurements by more, nearly always falling short, and sometimes had the wrong sign.", "Doping only moves the Fermi level in the static crystal's bands, which is crude at 10²¹ per cm³. Phonon drag and polarons are left out, and whether the crystal can be so doped or so heated isn't calculated.", "The remaining notes are on the crystal's structure and ground state.", "r²SCAN puts Cu's and Ag's filled d levels too high, so such a compound's gap is typically 0.6 to 1.1 eV too narrow, and can close."], "caution": "Some of these results are doubtful; see the notes after them.", "values": {"net_doping_per_cm3": [1e+18, 1e+19, 1e+20, 1e+21], "seebeck_coefficient_microvolt_per_K": {"300 K": [512, 322, 170, 74], "600 K": [666, 469, 283, 134], "900 K": [577, 544, 351, 176]}, "seebeck_coefficient_with_scattering_by_density_of_states_microvolt_per_K": {"300 K": [387, 200, 72, 24], "600 K": [530, 338, 162, 50], "900 K": [-456, 355, 232, 83]}, "seebeck_coefficient_by_axis_microvolt_per_K": {"a": {"300 K": [535, 342, 173, 73], "600 K": [670, 473, 284, 137], "900 K": [581, 548, 355, 181]}, "b": {"300 K": [531, 339, 178, 78], "600 K": [677, 480, 291, 136], "900 K": [585, 548, 354, 175]}, "c": {"300 K": [482, 295, 160, 71], "600 K": [653, 457, 274, 130], "900 K": [566, 536, 344, 172]}}, "conductivity_over_relaxation_time_1e18_per_ohm_m_s": {"300 K": [0.036, 0.35, 3.1, 26], "600 K": [0.028, 0.28, 2.7, 24], "900 K": [0.027, 0.24, 2.3, 21]}, "conductivity_over_relaxation_time_by_axis_1e18_per_ohm_m_s": {"a": {"300 K": [0.033, 0.33, 3.2, 26], "600 K": [0.029, 0.29, 2.8, 24], "900 K": [0.028, 0.25, 2.4, 22]}, "b": {"300 K": [0.029, 0.29, 2.8, 26], "600 K": [0.026, 0.26, 2.6, 23], "900 K": [0.026, 0.23, 2.2, 20]}, "c": {"300 K": [0.044, 0.42, 3.2, 25], "600 K": [0.03, 0.3, 2.8, 23], "900 K": [0.027, 0.24, 2.3, 20]}}, "undoped_seebeck_coefficient_microvolt_per_K": {"600 K": -545, "900 K": -363}, "undoped_seebeck_coefficient_with_scattering_by_density_of_states_microvolt_per_K": {"600 K": -749, "900 K": -484}, "undoped_seebeck_coefficient_by_axis_microvolt_per_K": {"a": {"600 K": -548, "900 K": -362}, "b": {"600 K": -544, "900 K": -359}, "c": {"600 K": -542, "900 K": -368}}, "undoped_conductivity_over_relaxation_time_1e18_per_ohm_m_s": {"600 K": 0.00066, "900 K": 0.025}, "undoped_conductivity_over_relaxation_time_by_axis_1e18_per_ohm_m_s": {"a": {"600 K": 0.00068, "900 K": 0.026}, "b": {"600 K": 0.00062, "900 K": 0.024}, "c": {"600 K": 0.00069, "900 K": 0.026}}, "undoped_carriers_of_each_sign_per_cm3": {"600 K": 3200000000000000.0, "900 K": 1.4e+17}, "fermi_level_below_the_valence_band_top_eV": {"300 K": [-0.08, -0.02, 0.06, 0.2], "600 K": [-0.24, -0.12, 0.01, 0.18], "900 K": [-0.44, -0.26, -0.08, 0.13]}, "conductivity_mass_in_electron_masses": {"300 K": [0.79, 0.81, 0.91, 1.1], "600 K": [0.99, 1.0, 1.0, 1.2], "900 K": [1.2, 1.2, 1.2, 1.4]}, "seebeck_mass_in_electron_masses": {"300 K": [1.2, 1.2, 1.6, 2.6], "600 K": [1.9, 1.9, 2.1, 2.6], "900 K": [2.3, 2.3, 2.4, 2.6]}, "highest_power_factor_over_relaxation_time_1e10_W_per_m_K2_s": {"300 K": 14, "600 K": 43, "900 K": 64}, "doping_at_that_power_factor_per_cm3": {"300 K": 1e+21, "600 K": 1e+21, "900 K": 1e+21}, "seebeck_coefficient_at_that_power_factor_microvolt_per_K": {"300 K": 74, "600 K": 134, "900 K": 176}, "with_a_coefficient_of_at_least_100_microvolt_per_K": {"highest_power_factor_over_relaxation_time_1e10_W_per_m_K2_s": {"300 K": 13}, "doping_at_that_power_factor_per_cm3": {"300 K": 5e+20}, "seebeck_coefficient_at_that_power_factor_microvolt_per_K": {"300 K": 100}}, "gap_of_these_bands_eV": 0.9}, "structure": {"cell": {"a": 5.437, "b": 5.477, "c": 10.821}, "sites": [["Cu", "4c", 0, 0.25, 0.1101], ["Ga", "4c", 0, 0.25, 0.6216], ["Se", "4a", 0.7593, 0, 0.25], ["S", "4b", 0.25, 0.9949, 0]], "relaxed_in": "r²SCAN", "starting_structure": "a calculated one from the Materials Project"}, "ground_state": {"method": "r²SCAN", "program": "dft", "energy_above_hull_meV_per_atom": 8, "magnetic_order": "none"}, "notes_on_the_results": {"notes": ["The undoped crystal's own electrons and holes change the coefficient by 10 μV/K or more up to 10¹⁸ per cm³ at 900 K, and the second set's often at heavier doping and lower temperature too. Those values hang on the gap, and on giving electrons and holes the same relaxation time. r²SCAN usually makes a gap too narrow. HSE06 gives these bands a gap of 1.72 eV.", "The bands have a gap of 0.90 eV, against a gap of 0.91 eV without spin–orbit coupling.", "Within 0.3 eV of their top, the valence bands have maxima at Γ (one valley), at Γ (one valley, 0.08 eV lower) and at Γ (one valley, 0.18 eV lower).", "The undoped values hang on the gap, and the coefficient above all on the assumption that electrons and holes have the same relaxation time. At 600 K they hold only for a perfect crystal, since a real one's defects can outnumber so few carriers. At 300 K the gap is too wide for the sums to give them.", "The highest power factor is sought among the dopings of 10¹⁷ to 10²¹ per cm³ that give the coefficient the carriers' own sign, and leave the Fermi level within 0.5 eV of the gap. At 300, 600 and 900 K it is still rising at one of those limits. At 300 K its coefficient is under 100 μV/K in size, so the carriers' own conduction of heat would leave a poor thermoelectric."]}, "run_times": {"this_property": ["r²SCAN+SOC single point with band energies, 4 runs (8 atoms, 128 k-points): from 23 s (bands at 21 k-points) to 42 s (bands at 117 k-points) on 16 vCPUs (AMD EPYC), summing to 2.2 min.", "BoltzTraP2, band interpolation and Boltzmann transport (8 atoms, 12 bands, 262 irreducible k-points): 17 s on 4 vCPUs (AMD EPYC).", "BoltzTraP2, band interpolation and search for valleys (8 atoms, 12 bands, 262 irreducible k-points): 16 s on 4 vCPUs (AMD EPYC).", "Together these used 38 vCPU-minutes."]}}